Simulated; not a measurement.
{"material": "amorphous SiO₂/largely crystalline HfO₂ with an oxide layer of 75% Na and 25% Tb", "family": "dipole layers between amorphous silica and largely crystalline hafnia", "design": {"dopant": "Na", "codopant": "Tb", "share": 25}, "added_cations_1e14_per_cm2": {"Na": 5.44, "Tb": 1.81}, "method": "Learned potentials made this structure. NEP89 quenched the two films, and PET-MAD relaxed them, and then, with every mass set to 25 u, melted the middle of the stack at 5000 K, held it at 3200 K for 4.5 ps, cooled it to 1400 K in 9 ps and then to 100 K, and relaxed it. r²SCAN in our DFT code at 500 eV (PAW, Γ point, dipole correction) then relaxed it for up to 12 steps, towards 0.12 eV/Å. Atoms tagged 0 stayed where the potentials put them, and those tagged 2 moved as one body. The undoped stacks' and crystalline oxides' values were calculated beforehand in our DFT code, with the same PAW files. A threshold shift is the vacuum step of a blank, which is the same stack with a layer of HfO₂, less this stack's. The learned potential is poor for open 4f shells, so it melted Y in place of Tb, and only the DFT relaxation tells the two apart. There Tb is trivalent, with its 4f electrons held in the core, so their levels are left out of the gap.", "check_against_measurements": "This method missed its check: for six elements, differences between mean shifts were 0.32 V off, where 0.25 was allowed and predicting no change gives 0.44. That supports a large change's direction, and not its size. The other quantities are unchecked. No measured shift was compared for Na. No measured shift was compared for Tb.", "limits": "There is no silicon channel, gate metal or fixed charge, and the layer was put at the interface by hand. The potentials have no explicit long-range electrostatics. PET-MAD's energies favour large dipoles more than r²SCAN's do, so it probably exaggerates differences between layers. The slab's free faces can set its gap. The melt's height is fixed by an assumed volume for each oxide, which the added thickness mostly repeats.", "note": "This is one small glass. Its step scatters from glass to glass by 0.6 to 1.2 V, depending on the layer, so only the mean of many is a prediction. A state's shares are as our DFT code divides it among the atoms, and another division would give other shares.", "caution": "Some of these results are doubtful; see the notes after them.", "zero_of_the_shifts": "The blank only adds HfO₂ to HfO₂, which should shift nothing, yet its vacuum step lies 0.26 ± 0.05 V from that of the stack with no layer, for an unknown cause. So the zero of these shifts is unsure by about that much, and those from the blank were mostly more negative than the measured ones.", "threshold_shift_of_all_cells_V": {"mean": -1.317, "standard_error": 0.083, "cells": 126, "mean_from_the_stack_with_no_layer": -1.059}, "r2SCAN": {"vacuum_step_hafnia_less_silica_eV": -1.001, "slab_gap_eV": 3.86, "highest_filled_state_shares": {"Si": 0.03, "O": 0.94, "Hf": 0.0, "Na": 0.02, "Tb": 0.0}, "lowest_empty_state_shares": {"Si": 0.0, "O": 0.4, "Hf": 0.6, "Na": 0.0, "Tb": 0.0}, "threshold_shift_V": -0.391, "largest_force_left_eV_per_angstrom": 0.091, "dopants": {"Na": {"effective_coordination_number": 4.57, "oxygen_bond_angstrom": 2.46, "share_of_its_oxygens_on_Si": 0.62, "share_of_its_oxygens_on_Hf": 0.46}, "Tb": {"effective_coordination_number": 6.22, "oxygen_bond_angstrom": 2.298, "share_of_its_oxygens_on_Si": 0.31, "share_of_its_oxygens_on_Hf": 0.77}}, "Si_O_Si_bridges": 44, "oxygens_on_one_Si": 8, "O_O_bonds": 0}, "structure_from_the_learned_potentials": {"cell_angstrom": [10.5, 10.5, 28.0], "elements": "Si O O O O O O O O O Si Si O Si O O O O O Si O O Si Si Si O O Si O O O O O Si Si Si Si O O O Si O Si O O Si O Si O O O O O O O Si Si O O Si O Si Si O O Si O O O O O Si Hf Hf O Hf Hf O O O Hf O Hf O O O O O O O O O O O Hf Hf O O O O O O O O O O O Hf O O O Hf O Hf Hf O Hf O O Hf O Hf Hf O O Hf O O Hf O O Hf Hf O Hf O O O Hf O Hf O O Hf Na Tb Na O O O Na O O Na Tb Na O Na", "tags": "01001000000011111010000110011010001111010101011010101011001001100001111011121212221222222221112211222112122112121211121212221112211121211112122111111111111111", "positions_angstrom": [[1.001, 0.464, 6.054], [0.726, 9.455, 9.963], [0.733, 9.462, 5.427], [10.414, 1.648, 5.712], [2.775, 8.92, 11.662], [9.079, 9.995, 8.391], [3.467, 5.588, 7.266], [7.79, 6.24, 5.066], [2.524, 7.428, 5.441], [0.857, 7.606, 7.379], [3.625, 1.691, 6.518], [9.263, 5.832, 5.649], [4.508, 0.284, 15.433], [4.271, 9.471, 11.438], [9.213, 1.631, 12.244], [7.08, 3.986, 12.103], [7.132, 6.522, 11.442], [1.061, 4.887, 7.616], [2.217, 0.883, 11.035], [0.24, 6.236, 8.009], [2.949, 3.075, 7.004], [9.174, 3.035, 7.745], [0.988, 7.881, 5.776], [6.642, 4.964, 10.983], [3.417, 4.44, 10.884], [4.939, 6.402, 5.118], [7.831, 2.153, 5.688], [5.931, 0.909, 14.747], [0.168, 6.198, 9.65], [4.55, 7.909, 7.198], [4.688, 1.75, 10.01], [6.599, 3.22, 7.745], [0.977, 0.293, 7.66], [2.572, 4.368, 7.878], [9.536, 2.296, 10.837], [0.037, 0.04, 8.941], [0.438, 5.244, 11.02], [7.497, 8.945, 10.261], [10.41, 6.859, 5.056], [5.416, 8.423, 11.91], [3.802, 6.824, 6.233], [8.12, 2.366, 9.975], [9.294, 2.764, 6.122], [7.449, 4.75, 9.542], [5.089, 1.95, 5.85], [6.425, 7.798, 10.784], [2.988, 4.027, 9.376], [7.906, 3.385, 8.723], [3.443, 3.088, 11.833], [3.947, 0.714, 7.751], [6.839, 10.468, 13.753], [9.305, 6.053, 7.273], [10.409, 1.361, 9.824], [6.349, 5.993, 7.228], [2.074, 5.274, 11.347], [3.654, 1.592, 11.291], [7.565, 9.588, 8.722], [6.233, 4.165, 5.291], [0.458, 9.783, 12.546], [6.339, 5.727, 5.621], [6.504, 0.295, 8.496], [4.95, 0.514, 8.974], [1.49, 9.93, 11.363], [2.498, 0.951, 5.606], [7.126, 8.416, 7.703], [6.422, 2.822, 6.159], [9.533, 4.225, 5.396], [10.127, 5.982, 12.195], [5.624, 7.244, 9.503], [4.929, 5.047, 10.894], [4.531, 9.7, 9.839], [5.906, 7.376, 7.933], [1.8, 2.956, 18.719], [9.0, 3.228, 18.799], [2.346, 1.352, 17.587], [8.977, 7.038, 22.515], [5.489, 7.961, 18.828], [1.973, 8.292, 20.931], [3.709, 9.394, 19.184], [1.976, 0.318, 21.126], [3.726, 9.704, 21.414], [5.475, 8.292, 20.933], [9.222, 6.41, 13.998], [0.229, 5.888, 22.939], [3.726, 3.081, 22.886], [8.976, 5.566, 21.129], [0.226, 8.328, 22.888], [5.474, 3.042, 20.93], [7.222, 3.08, 22.885], [7.225, 8.331, 22.89], [3.727, 0.641, 22.939], [0.351, 9.484, 19.218], [3.703, 3.943, 19.228], [9.076, 7.038, 17.053], [3.726, 4.453, 21.414], [0.226, 9.703, 21.417], [1.993, 4.194, 17.188], [8.931, 9.838, 17.507], [0.226, 3.08, 22.884], [7.225, 0.641, 22.944], [1.976, 3.043, 20.93], [7.261, 7.016, 18.87], [0.271, 4.259, 19.292], [3.726, 5.89, 22.942], [5.619, 9.29, 17.293], [8.975, 8.292, 20.933], [5.478, 0.317, 21.125], [0.403, 0.15, 17.373], [0.051, 0.193, 15.468], [5.475, 5.567, 21.126], [0.247, 6.189, 15.2], [7.225, 9.703, 21.419], [5.076, 1.232, 18.162], [1.977, 7.038, 22.513], [5.639, 3.019, 18.784], [9.144, 4.348, 17.167], [7.076, 0.205, 17.709], [8.975, 0.316, 21.13], [2.01, 9.314, 17.114], [5.476, 1.788, 22.513], [8.917, 8.278, 13.708], [8.976, 1.789, 22.514], [5.475, 7.038, 22.515], [7.224, 5.892, 22.939], [5.45, 2.288, 14.125], [3.821, 10.405, 17.291], [7.218, 4.315, 19.241], [0.226, 0.641, 22.94], [1.977, 1.79, 22.513], [5.212, 6.69, 17.163], [7.17, 9.456, 19.371], [1.991, 8.042, 18.805], [7.224, 4.454, 21.414], [7.042, 1.107, 15.958], [0.227, 4.454, 21.414], [7.482, 1.882, 18.714], [10.471, 1.868, 18.381], [2.136, 6.71, 17.193], [8.983, 8.165, 18.754], [1.978, 5.568, 21.123], [0.217, 5.765, 17.176], [3.722, 8.332, 22.885], [8.975, 3.042, 20.931], [3.696, 5.483, 17.705], [9.663, 8.061, 11.236], [7.245, 5.69, 17.073], [1.208, 8.463, 15.0], [0.233, 6.963, 18.898], [10.349, 3.737, 10.812], [3.708, 6.789, 19.235], [6.413, 4.159, 14.134], [7.529, 5.902, 14.867], [4.435, 0.431, 12.166], [6.75, 1.811, 12.123], [9.196, 0.003, 13.783], [6.545, 8.254, 14.241], [5.276, 4.092, 17.139], [3.659, 2.619, 15.479]]}, "structure_after_r2SCAN": {"cell_angstrom": [10.5, 10.5, 28.0], "elements": "Si O O O O O O O O O Si Si O Si O O O O O Si O O Si Si Si O O Si O O O O O Si Si Si Si O O O Si O Si O O Si O Si O O O O O O O Si Si O O Si O Si Si O O Si O O O O O Si Hf Hf O Hf Hf O O O Hf O Hf O O O O O O O O O O O Hf Hf O O O O O O O O O O O Hf O O O Hf O Hf Hf O Hf O O Hf O Hf Hf O O Hf O O Hf O O Hf Hf O Hf O O O Hf O Hf O O Hf Na Tb Na O O O Na O O Na Tb Na O Na", "tags": "01001000000011111010000110011010001111010101011010101011001001100001111011121212221222222221112211222112122112121211121212221112211121211112122111111111111111", "positions_angstrom": [[1.001, 0.464, 6.054], [0.771, 9.446, 9.89], [0.733, 9.462, 5.427], [10.414, 1.648, 5.712], [2.832, 8.935, 11.649], [9.079, 9.995, 8.391], [3.467, 5.588, 7.266], [7.79, 6.24, 5.066], [2.524, 7.428, 5.441], [0.857, 7.606, 7.379], [3.625, 1.691, 6.518], [9.263, 5.832, 5.649], [5.215, -0.174, 15.106], [4.331, 9.494, 11.44], [9.407, 1.757, 12.264], [6.992, 3.912, 12.02], [7.143, 6.508, 11.416], [1.061, 4.887, 7.616], [2.315, 0.884, 10.887], [0.24, 6.236, 8.009], [2.949, 3.075, 7.004], [9.174, 3.035, 7.745], [0.988, 7.881, 5.776], [6.633, 4.963, 10.954], [3.446, 4.456, 10.86], [4.939, 6.402, 5.118], [7.831, 2.153, 5.688], [6.51, 0.625, 14.428], [0.198, 6.243, 9.646], [4.55, 7.909, 7.198], [4.776, 1.777, 9.988], [6.599, 3.22, 7.745], [0.977, 0.293, 7.66], [2.572, 4.368, 7.878], [9.634, 2.372, 10.823], [0.033, 0.05, 8.932], [0.503, 5.329, 11.029], [7.505, 8.94, 10.252], [10.41, 6.859, 5.056], [5.432, 8.416, 11.905], [3.802, 6.824, 6.233], [8.19, 2.387, 9.982], [9.294, 2.764, 6.122], [7.459, 4.758, 9.514], [5.089, 1.95, 5.85], [6.436, 7.791, 10.782], [2.991, 4.001, 9.369], [7.906, 3.385, 8.723], [3.485, 3.095, 11.813], [3.947, 0.714, 7.751], [7.251, 10.316, 13.238], [9.305, 6.053, 7.273], [10.455, 1.378, 9.811], [6.349, 5.993, 7.228], [2.14, 5.32, 11.323], [3.72, 1.616, 11.237], [7.565, 9.588, 8.722], [6.233, 4.165, 5.291], [0.586, 9.842, 12.442], [6.339, 5.727, 5.621], [6.504, 0.295, 8.496], [4.963, 0.523, 8.961], [1.578, 9.949, 11.235], [2.498, 0.951, 5.606], [7.126, 8.416, 7.703], [6.422, 2.822, 6.159], [9.533, 4.225, 5.396], [10.3, 6.103, 12.246], [5.619, 7.264, 9.498], [4.933, 5.084, 10.826], [4.558, 9.724, 9.842], [5.906, 7.376, 7.933], [2.774, 2.734, 18.42], [10.009, 3.0, 18.489], [3.303, 1.135, 17.268], [9.961, 6.778, 22.198], [6.447, 7.72, 18.517], [2.957, 8.032, 20.614], [4.669, 9.129, 18.872], [2.961, 0.057, 20.809], [4.71, 9.444, 21.098], [6.46, 8.032, 20.616], [9.904, 6.552, 14.241], [1.213, 5.628, 22.622], [4.71, 2.821, 22.569], [9.96, 5.305, 20.812], [1.21, 8.068, 22.571], [6.458, 2.781, 20.612], [8.206, 2.82, 22.568], [8.21, 8.07, 22.573], [4.711, 0.381, 22.622], [1.288, 9.22, 18.919], [4.676, 3.688, 18.909], [9.993, 6.826, 16.576], [4.71, 4.193, 21.098], [1.21, 9.442, 21.1], [2.938, 3.95, 16.854], [9.882, 9.607, 17.162], [1.211, 2.819, 22.567], [8.209, 0.38, 22.627], [2.961, 2.782, 20.613], [8.249, 6.799, 18.576], [1.271, 4.02, 19.0], [4.711, 5.63, 22.625], [6.549, 9.031, 16.959], [9.959, 8.032, 20.616], [6.462, 0.056, 20.808], [1.348, -0.047, 17.072], [0.902, 0.25, 15.231], [6.459, 5.307, 20.809], [1.254, 6.019, 14.875], [8.21, 9.443, 21.102], [6.061, 0.96, 17.84], [2.962, 6.777, 22.196], [6.628, 2.749, 18.47], [10.176, 4.117, 16.862], [8.007, -0.063, 17.362], [9.959, 0.056, 20.813], [2.912, 9.087, 16.814], [6.461, 1.528, 22.196], [9.381, 8.38, 13.953], [9.96, 1.528, 22.198], [6.46, 6.778, 22.198], [8.208, 5.631, 22.622], [5.973, 2.077, 14.119], [4.722, 10.155, 17.031], [8.213, 4.05, 18.949], [1.211, 0.38, 22.623], [2.961, 1.529, 22.196], [6.173, 6.465, 16.876], [8.129, 9.246, 19.03], [2.93, 7.789, 18.487], [8.209, 4.193, 21.097], [7.846, 0.644, 15.486], [1.211, 4.193, 21.097], [8.482, 1.695, 18.171], [11.465, 1.625, 18.15], [3.152, 6.466, 16.909], [9.952, 7.931, 18.387], [2.963, 5.307, 20.806], [1.259, 5.524, 16.761], [4.706, 8.071, 22.568], [9.959, 2.782, 20.614], [4.684, 5.241, 17.414], [9.615, 8.14, 11.399], [8.18, 5.37, 16.885], [1.935, 8.774, 14.239], [1.154, 6.727, 18.48], [10.413, 3.825, 10.775], [4.686, 6.53, 18.95], [7.046, 3.926, 14.138], [8.257, 5.667, 14.719], [4.455, 0.465, 12.169], [6.922, 1.743, 11.908], [9.546, 0.118, 13.832], [7.009, 8.146, 14.446], [6.313, 3.873, 16.888], [3.91, 2.222, 15.001]]}, "notes_on_the_results": {"known_limit": "Where our DFT code holds a lanthanide's 4f shell in the core, it uses pslibrary's PAW files with an added f projector. That projector was set by agreement with VASP, so a repeat in VASP isn't wholly independent. "}, "run_times": ["melt and quench of 2 cells with the learned potential PET-MAD, 64 runs (158 atoms): 2,491 to 6,196 s each on 4 vCPUs (AMD EPYC, Intel Xeon).", "r²SCAN relaxation in our DFT code, 127 runs (158 atoms): 100 to 1,220 s each on 16 vCPUs (AMD EPYC, Intel Xeon).", "HSE06 single point in our DFT code, 4 runs (158 atoms): 748 to 918 s each on 16 vCPUs (Intel Xeon)."]}